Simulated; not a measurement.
{"formula": "MgAm2VO6", "space_group": "C2/m", "property": "refractive index and optical absorption", "method": {"name": "r²SCAN+U by independent particles, moved to HSE06's gap, without excitons, local fields, phonons or spin–orbit coupling", "program": "dft", "known_error": "In our test on PbTe, whose gap spin–orbit coupling nearly closes, this method falsely made it a solar cell of 28% efficiency."}, "notes": ["Spin–orbit coupling, which is left out, splits a partly filled f shell, and may change the gap and this spectrum markedly.", "HSE06 can hold up moments and open a false gap in a compound that is really a metal, as many with one d electron or a mixed valence are.", "The onsets share the error of HSE06's gap. We have no test on such magnets, and in our tests on four magnetic dioxides of actinides HSE06 missed the measured gap by 0.3 eV on average.", "Coordinates of k are in the reciprocal axes of the conventional cell.", "The remaining notes are on the crystal's structure and ground state.", "Nearly all the compounds of Am from which the hull is built are copies of like elements' compounds, so a missing competing phase is likelier than usual.", "A partly filled 5f shell has several states in r²SCAN, and a calculation can end in one that is up to 0.1 eV per atom above the lowest, with another gap and another ranking of the magnetic orders. In our tests against measurement, r²SCAN bound trivalent americium too weakly, by about 0.8 eV for each Am atom, and tetravalent by 0.4. So it can make americium divalent where it really isn't.", "The ground state's moments on americium are the spins alone, without the orbital moments that spin–orbit coupling brings. In trivalent americium, the usual kind, the orbital moment cancels the spin, so americium may really have no moment.", "r²SCAN puts the filled 5f levels of americium too high and the empty ones too low, so the real gap may be much wider than r²SCAN's, as it was by 1.5 to 2 eV in our tests of three dioxides.", "With spin–orbit coupling a gap in r²SCAN+U is usually too narrow, so it needn't be nearer the real one than the gap without.", "r²SCAN+U can choose the wrong magnetic order, or give one to a crystal that really has none.", "With a U, an order of the d orbitals can distort a crystal far more than it really does."], "caution": "Some of these results are doubtful; see the notes after them.", "values": {"refractive_index_at_long_wavelengths": 2.41, "electronic_permittivity": 5.82, "refractive_index_at_589_nm": 2.74, "refractive_index_at_589_nm_by_polarisation": {"nearly perpendicular to the ab plane": 2.55, "along b": 2.7, "at 8° from a": 2.94}, "birefringence_at_long_wavelengths": 0.214, "birefringence_at_589_nm": 0.384, "abbe_number": null, "onset_of_direct_absorption_at_1_per_μm_eV": 2.48, "onset_above_band_gap_eV": 0.25, "onset_of_direct_absorption_at_10_per_μm_eV": 2.54, "direct_absorption_at_589_nm_per_μm": 0, "efficiency_of_an_ideal_solar_cell_0.5_μm_thick_by_direct_absorption_percent": 11.4}, "structure": {"cell": {"a": 9.395, "b": 5.471, "c": 5.568, "beta": 125.91}, "sites": [["Mg", "2a", 0, 0, 0], ["Am", "4i", 0.2504, 0, 0.7678], ["V", "2d", 0, 0.5, 0.5], ["O", "4i", 0.2632, 0, 0.3546], ["O", "8j", 0.0544, 0.2539, 0.7992]], "relaxed_in": "r²SCAN+U (U = 1 eV on V)", "starting_structure": "a guess, made by putting other elements into another crystal's structure, with its cell estimated from like compounds, by learned potentials and a fit to DFT's volumes"}, "ground_state": {"method": "r²SCAN+U", "program": "dft", "energy_above_hull_meV_per_atom": 35, "magnetic_order": "ferromagnetic", "kind_of_order_is_decided_in_this_method": false}, "notes_on_the_results": {"notes": ["Spin–orbit coupling takes much of r²SCAN+U's gap, so this spectrum, which lacks it, may be far from the real one.", "Every transition is moved up by 2.13 eV, which makes the least direct gap 2.48 eV, as in HSE06. The band gap in HSE06 is 2.23 eV, and without phonons nothing is absorbed between the two.", "The transition across r²SCAN+U's least direct gap, at a point near k = (0.85, 0.24, −0.03), is forbidden or nearly so: its Kane energy 2|p|²/m is under 0.01 eV. No transition at that point up to 3.0 eV higher has a mean Kane energy of 1 eV. But absorption is strong just above that gap, so the transition across the least direct gap doesn't describe the edge.", "The polarisations' onsets lie close together: their spread, from where one reaches 1 per μm to where all do, is 0.01 eV.", "Up to 9 eV, the mean ε₂, smoothed by 0.1 eV, has a peak of 7.7 at 2.7 eV.", "The mean index rises by 1.0766 from 656 to 486 nm, for an Abbe number of 1.6, which doesn't count, since the crystal absorbs at or near those wavelengths.", "Sunlight (AM1.5G) offers 10.1 mA/cm² above the band gap of 2.23 eV, of which a film 500 nm thick on a mirror, with no reflection at its front, absorbs 6.5 by direct transitions. With only the radiative loss of a perfect absorber with that gap, a film's efficiency would be 11.4%. That is as uncertain as the absorption near the edge.", "The shift exceeds the gap that it corrects, so the strength of the absorption near the edge is uncertain. Where that absorption is strong, the index is uncertain too, even at long wavelengths. In a magnet one shift for all transitions is crude, and those within an ion's own shell, which colour many such crystals, are missing. With Am, spin–orbit coupling could lower the edge by anything from almost nothing to about 1.2 eV, and no value from this spectrum is corrected for that. If p, d or f levels of Am form a band edge, spin–orbit coupling mixes them, which can brighten a weak or forbidden transition, though not one that parity forbids. r²SCAN+U misplaces the f levels of Am, so the transitions from or to them are unreliable.", "The remaining notes are on the crystal's structure and ground state.", "The crystal's relaxation began in space group R-3 with 10 atoms in the primitive cell, and didn't keep that symmetry.", "The magnetic order is undecided, since the lowest states are too close to rank with confidence.", "The gap depends on the order: in r²SCAN+U and on the same k-points, another state, with opposed spins and no net moment, has a gap that is 0.30 eV wider."]}, "run_times": {"this_property": ["HSE06 single point with band energies, 2 runs (10 atoms, 4×4×4 k-mesh, bands at 4 k-points, spin-polarised): 2.7 to 3.9 min each on 16 vCPUs (Intel Xeon).", "PBEsol+U single point, 2 runs (10 atoms, 3×3×3 k-mesh, spin-polarised): 7 to 14 s each on 4 vCPUs (Intel Xeon).", "PBEsol+U search for the lowest filling of the orbitals (10 atoms, 3×3×3 k-mesh, spin-polarised, light settings): 52 s on 4 vCPUs (Intel Xeon).", "r²SCAN+U single point with independent-particle optics, 2 runs (10 atoms, 392 k-points, spin-polarised): 73 s (1 k-point for the optics, 41 empty bands) and 14 min (57 empty bands, k·p interpolation between the k-points) on 16 vCPUs (Intel Xeon).", "Together these used 5.8 vCPU-hours."]}}